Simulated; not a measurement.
{"formula": "TaVFe4", "space_group": "F-43m", "property": "magnetic ground state among collinear orders", "method": {"name": "r²SCAN", "program": "dft", "known_error": "On metals of V to Ni other than oxides and halides in our tests, it told rightly whether a magnet has a net moment or is an antiferromagnet in 82 of 96, made strong magnets' net moments 14% too large on average, and gave moments to 13 of 22 that have no magnetic order. Its competing phases and elements may have used any of our builds. Put on one zero, their energies agreed within 0.13 meV per atom in nine of ten, but about one magnetic run in fifty ended in another state."}, "notes": ["The moments are spins alone, and a site's is that within a sphere whose radius is about 0.4 of its atom's shortest bond.", "The values with spin–orbit coupling rest on a further run, with no atom moved and the spins started along c. All the others leave it out.", "Moments that are too large can reverse the polarisation's sign, as they do in iron.", "r²SCAN puts the magnetic metals Cr, Fe and Co too low in energy beside many of their compounds, so one that has been made can seem unstable, most of all where that element is among its competing phases.", "In our tests r²SCAN made most magnetic metals' net moments too large, a few by over half. A weak moment can be several times too large, and even a large one may not be real."], "caution": "Some of these results are doubtful; see the notes after them.", "values": {"magnetic_order": "ferrimagnetic", "kind_of_order_is_decided_in_this_method": true, "net_moment_μB_per_formula_unit": 5.64, "magnetisation_T": 0.85, "site_moments_μB": {"Ta": -0.56, "V": -1.94, "Fe": 2.23}, "spin_polarisation_at_fermi_level_percent": -36, "with_spin_orbit": {"sizes_of_spin_moments_μB": {"Ta": 0.56, "V": 1.95, "Fe": 2.23}, "net_spin_moment_μB_per_formula_unit": 5.63}, "without_it_on_the_same_k_points": {"sizes_of_spin_moments_μB": {"Ta": 0.57, "V": 1.95, "Fe": 2.23}, "net_spin_moment_μB_per_formula_unit": 5.61}, "list_of_orders": [{"order": "the ground state's order (spins opposed in none of the Fe–Fe pairs at 2.39 Å, none at 2.41 Å and all of the Fe–V pairs at 2.81 Å)", "energy_meV_per_magnetic_atom": -4.0}, {"order": "parallel spins (1.0 μB on V)", "energy_meV_per_magnetic_atom": 0}, {"order": "spins opposed in half of the Fe–Fe pairs at 2.39 Å, none at 2.41 Å and half of the Fe–V pairs at 2.81 Å", "energy_meV_per_magnetic_atom": 27}]}, "structure": {"cell": {"a": 6.761}, "sites": [["Ta", "4a", 0, 0, 0], ["V", "4c", 0.25, 0.25, 0.25], ["Fe", "16e", 0.6248, 0.6248, 0.6248]], "relaxed_in": "r²SCAN", "starting_structure": "a calculated one from the Alexandria database"}, "ground_state": {"method": "r²SCAN", "program": "dft", "energy_above_hull_meV_per_atom": 100}, "notes_on_the_results": {"notes": ["By their coarse meshes of k-points, the list's energies can be several meV off.", "The polarisation is averaged over about 0.1 eV, and is negative since it favours the minority spin.", "Spins are parallel out to 2.39 Å, and opposed in all of the Fe–V pairs at 2.80 Å.", "This is the lowest state found from 15 collinear starts. The list's distances and energies, per V or Fe atom, are from rougher runs with fewer k-points, on the structure relaxed from parallel spins. With the two compared states relaxed and with the full k-points, this state lies 4.7 meV per V or Fe atom below parallel spins. The list leaves out further states, from +68 up."]}}